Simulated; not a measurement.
{"formula": "Ba4SrNb3O12", "space_group": "Im-3m", "property": "band gap", "method": {"name": "HSE06, without phonons or spin–orbit coupling", "program": "dft", "known_error": "In our tests HSE06 left no gap in two magnets that are measured to have one of about 1 eV or more."}, "notes": ["The calculation keeps the crystal's symmetry, so it could miss a gap that needs orbitals or charges to order, or atoms to pair.", "Spin–orbit coupling, which is left out, can open a gap in a partly filled 4d or 5d shell.", "An atomic sphere holds only a third to three quarters of a 4d or 5d ion's spin.", "The remaining notes are on the crystal's structure and ground state.", "Without a U, r²SCAN can turn an insulating oxide or halide with moments into a metal.", "r²SCAN can give a metal moments that are too large, or that the real one lacks, and can choose the wrong order."], "caution": "Some of these results are doubtful; see the notes after them.", "values": {"band_gap_eV": 0.0, "sizes_of_the_largest_moments_within_atomic_spheres_μB": {"Nb": 0.33}}, "structure": {"cell": {"a": 8.433}, "sites": [["Ba", "8c", 0.25, 0.25, 0.25], ["Sr", "2a", 0, 0, 0], ["Nb", "6b", 0, 0.5, 0.5], ["O", "12d", 0.25, 0, 0.5], ["O", "12e", 0.2742, 0, 0]], "relaxed_in": "r²SCAN", "starting_structure": "a calculated one from the Alexandria database"}, "ground_state": {"method": "r²SCAN", "program": "dft", "energy_above_hull_meV_per_atom": 66, "band_gap_eV": 0.0, "magnetic_order": "ferromagnetic"}, "notes_on_the_results": {"notes": ["The bands touch, cross or nearly do, so any gap is under 0.05 eV.", "The band edges aren't followed once the gap has closed, so how far the bands overlap or have crossed is unknown.", "It isn't counted as a half-metal in HSE06: the minority spin has a gap of 3.97 eV, but the Fermi level lies at or beyond its upper edge.", "HSE06's state is the lower of two that were found with the d or f orbitals filled differently, by 3 meV per atom.", "The remaining notes are on the crystal's structure and ground state.", "The ground state's Fermi level lies about 0.4 eV above a gap of about 2.9 eV, with 1 electron between them for every 20 atoms. A functional without exact exchange, or a high symmetry, can spread out a carrier that the real crystal traps."]}, "run_times": {"this_property": ["HSE06 single point with band energies (20 atoms, 4×4×4 k-mesh, bands at 1 k-point, spin-polarised): 48 s on 16 vCPUs (AMD EPYC).", "HSE06 single point with band energies (20 atoms, 4×4×4 k-mesh, bands at 1 k-point, spin-polarised): 43 s on 32 vCPUs (AMD EPYC).", "PBEsol+U single point (20 atoms, 2×2×2 k-mesh, spin-polarised): 7 s on 4 vCPUs (AMD EPYC).", "PBEsol+U search for the lowest filling of the orbitals (20 atoms, 2×2×2 k-mesh, spin-polarised, light settings): 3.4 min on 4 vCPUs (AMD EPYC).", "PBEsol+U single point (20 atoms, 2×2×2 k-mesh, spin-polarised): 10 s on 4 vCPUs (AMD EPYC).", "Together these used 50 vCPU-minutes."]}}